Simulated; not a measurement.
{"formula": "Hf3O3N2", "space_group": "Cm", "property": "point defect", "of": {"defect": "O on N's site", "site": ["N", "2a", 0.8168, 0, 0.0552]}, "method": {"name": "HSE06 supercell at one k-point, with the atoms held where r²SCAN left them after a search in PBEsol, and corrected for its size", "program": "VASP 6.6.1, with our DFT code for the band gap and the permittivities, and pydefect 0.10.1 for the correction"}, "notes": ["Only the nearest neighbours are listed, so longer bonds may be left out.", "The remaining notes are on the crystal's structure and ground state.", "The gap in r²SCAN is typically 20 to 30% too narrow, by our tests."], "caution": "Some of these results are doubtful; see the notes after them.", "structure": {"cell": {"a": 10.568, "b": 3.988, "c": 10.609, "beta": 90.64}, "sites": [["Hf", "2a", 0, 0, 0], ["Hf", "2a", 0.0063, 0, 0.3844], ["Hf", "2a", 0.055, 0, 0.6908], ["Hf", "2a", 0.6798, 0, 0.1912], ["Hf", "2a", 0.7188, 0, 0.4992], ["Hf", "2a", 0.7263, 0, 0.8844], ["O", "2a", 0.1095, 0, 0.1823], ["O", "2a", 0.5532, 0, 0.0202], ["O", "2a", 0.6149, 0, 0.6883], ["O", "2a", 0.8179, 0, 0.3276], ["O", "2a", 0.9054, 0, 0.8198], ["O", "2a", 0.9073, 0, 0.5551], ["N", "2a", 0.1588, 0, 0.8652], ["N", "2a", 0.1623, 0, 0.5205], ["N", "2a", 0.5637, 0, 0.3606], ["N", "2a", 0.8168, 0, 0.0552]], "relaxed_in": "r²SCAN", "starting_structure": "a calculated one from the Alexandria database"}, "values": {"host_band_gap_eV": 4.55, "stable_charges": [1, 0], "further_charges_may_be_stable": true, "transition_levels": [{"charges": "+1/0", "above_valence_band_eV": null, "below_conduction_band_eV": null}]}, "ground_state": {"method": "r²SCAN", "program": "our DFT code", "energy_above_hull_meV_per_atom": 58, "magnetic_order": "none"}, "notes_on_the_results": {"notes": ["Charges from +1 to −1 were calculated, in a supercell of 80 atoms whose images lie 10.6 Å apart. There, at one mean-value k-point, away from Γ, VASP relaxed 13 defect structures with PBEsol, and then, with r²SCAN, the best at each charge that the defect held. A relaxation stops, often at its first step in the second functional, once it is predicted to gain under 4 meV more in the first or 8 meV in the second, and that gain is counted. One that runs out of steps may have up to 50 meV left. The size correction (after Kumagai and Oba) uses a static permittivity of 13 to 22 by axis. Of three sites it is on the one that is lowest at a charge of +1, by 0.38 and 0.42 eV in PBEsol. Its other charges were started only there, and on another site its levels may differ. Of the four sites that N has, only three were calculated.", "VASP then ran HSE06 on four of the defect's structures and on the perfect cell, with the atoms held. Those are the states that were stable in r²SCAN or might become so, and the hybrid hasn't tested any other charge. The valence-band top is the perfect cell's highest level, moved by r²SCAN's step from its k-point to the true top, and the gap of 4.5 eV is HSE06's by our DFT code. These values leave out spin–orbit coupling, which narrows the ground state's gap by 0.02 eV.", "As the Fermi level rises through the gap, the defect's charge goes from +1 to 0. (+1/0) isn't settled: at a charge of 0, the study in r²SCAN, with self-interaction taken out, traps its electron, and the hybrid binds it less than that study does, and by under 0.6 eV if at all, on a structure from that study. Whatever that state's energy, the charges +1 and −1 cross 4.54 eV above the valence-band top and 0.01 eV below the conduction-band bottom, so the donor level is at least that deep. It isn't known whether the defect can turn negative.", "Counting from the valence-band top, the study from r²SCAN's energies, in the same gap, has (+1/0) at 4.24 eV. That study's energy at a charge of 0 isn't plain r²SCAN's, whose self-interaction tends to spread a carrier. The trapped electron's energy is taken from its orbital, as calculated in the same structure without that carrier. Not all of that study's levels are settled.", "At a charge of +1, it has 3 Hf at 2.08 to 2.13 Å, where N had 3 Hf at 2.03 to 2.06 Å.", "With self-interaction taken out, the study in r²SCAN traps an electron 0.30 eV from the conduction-band bottom, at a charge of 0. Methods can differ by half an eV or more on such a carrier, even on one structure.", "At a charge of −1 the extra electrons spread widely from each of the search's usual starting structures that settled in PBEsol, whose conduction band lies too low. So four distorted starting structures were relaxed again at a k-point where that band lies 0.10 eV higher. The lowest structure that kept those electrons localised was relaxed in r²SCAN at the usual k-point, and kept them there too.", "These further numbers aren't settled. A state at a charge of 0 isn't counted, since a carrier is bound less than in r²SCAN with its self-interaction taken out. If it is counted, then by HSE06's own states, at +1, 0 and −1, (+1/0) lies 0.08 eV below the conduction-band bottom. The energy of so spread an electron depends on the cell. At its one k-point, the perfect crystal's lowest empty level lies 0.21 eV above the conduction-band bottom, and the electron gains up to 0.12 eV by exchange with itself.", "No starting structure put a second electron into the first one's distortion, so a state with two may lie lower than any here, which would deepen its level or add one.", "HSE06 often makes so wide a gap too narrow, by a few tenths of an eV or, in the widest, by over 2 eV, so levels may lie further from one edge or both than is given, and one just inside the true gap may be missed.", "The remaining notes are on the crystal's structure and ground state.", "The crystal lies 58 meV per atom above another structure of this formula, one from our own calculations in space group Cmc2_1."], "on_the_method": {"known_error": "This sort of defect wasn't checked systematically, but donors' levels deeper than 0.1 eV were 0.3 eV from measured ones on average, and anion vacancies' 0.5 eV."}}, "run_times": {"this_property": ["Our DFT code, r²SCAN single point (16 atoms, 48 k-points): 26 s on 4 vCPUs (Intel Xeon).", "Our DFT code, HSE06 single point with band energies (16 atoms, 24 k-points, bands at 5 k-points): 3.0 min on 16 vCPUs (Intel Xeon).", "Our DFT code, r²SCAN single point with band energies (16 atoms, 96 k-points, bands at 4 k-points): 47 s on 4 vCPUs (Intel Xeon).", "Our DFT code, r²SCAN DFPT Γ-point phonons, permittivity and Born charges with their ground state (16 atoms, 48 k-points, further k-points of its own for the field's response): 94 s on 16 vCPUs (Intel Xeon).", "pydefect, finite-size charge corrections, 21 runs: 2 to 5 s each on 4 vCPUs, summing to 61 s.", "Its runs, timed or not, include those on the perfect crystal, and the semilocal search for the defect's structures."]}}